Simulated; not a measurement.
{"material": "amorphous Be₀.₇Ta₀.₃O₁.₄₅ on 4H-SiC", "family": "amorphous insulators on GaN and silicon carbide", "design": {"channel": "4H-SiC", "host": "Be", "guest": "Ta", "share": 0.3, "nitrogen": 0}, "what": "one periodic stack of amorphous Be₀.₇Ta₀.₃O₁.₄₅ and 4H-SiC(0001), with two interfaces", "formula": "Be33Ta14C120H24O80Si120", "method": "Quenched from the melt with the learned potential PET-MAD, and partly relaxed in r²SCAN with the channel's inner planes held. The barriers use this stack's line-up, HSE06 edges for the channel, and dielectric-dependent PBE0 edges for the vibrating glass. The channel is two mirrored halves, whose backs are capped with hydrogen and face each other across a gap.", "check_against_measurements": {"summary": "Barriers for holes were compared with 18 photoemission values from three groups, mostly of simple oxides on GaN. A change of insulator within one group's values was 0.63 eV off, against 1.03 eV for predicting no change, but among the metal oxides alone it was hardly better than predicting no change. Barriers for electrons failed the same check (1.6 eV off, no better than no change), and oxynitrides, the interface's own dipole and the other properties are unchecked.", "properties": {"barrier for holes": {"bar": "missed, with an error in a change of 0.63 eV, where 0.5 was allowed and predicting no change gives 1.03", "least_change_taken_as_resolved": "0.65 eV"}}, "failed": {"barrier for electrons": "an error in a change of 1.63 eV, against a bar of 0.50 and 1.60 for predicting no change"}}, "known_limit": "Against 12 measured cases on GaN and SiC, ten of this method's conduction edges were within about 0.8 eV, as often high as low. MgO's was about 3 eV too low, and that of an oxide of Al and Ti 1.5 eV too high. So a change in the barrier for electrons between insulators was no better than predicting none.", "caveats": ["By our own rule, a cell is partly crystallised if its cations' strongest Bragg peak is over half a perfect crystal's. Glassy ones have 0.15 to 0.4 of it, and some lie between.", "The hybrid's gaps of these glasses can miss those of real films by about 2 eV either way. Silica's is 9.9 eV against a measured 8.9 (Afanas'ev and Stesmans, 2000), and MgO's barriers on GaN are 2.3 eV for holes and 0.1 for electrons, against a measured 1.2 and 2.8 (Supardan and colleagues, 2019)."], "quench_ps": 13.8, "partly_crystallised": false, "strongest_bragg_peak_of_the_cations": 0.165, "barriers_ev": {"electrons": 0.68, "holes": 2.688}, "r2scan_gap_at_one_k_point_ev": 2.718, "largest_force_left_ev_angstrom": 0.058, "structure_from_learned_potential": {"lattice_angstrom": [[9.228, 5.328, 0.0], [-9.228, 5.328, 0.0], [0.0, 0.0, 45.077]], "sites_fractional": [["Si", 0.0, 0.4983, 0.6061], ["Si", 0.166, 0.8318, 0.6101], ["Si", 0.993, 0.004, 0.611], ["Si", 0.1678, 0.3369, 0.6097], ["Si", 0.3263, 0.6641, 0.6106], ["Si", 0.3321, 0.1683, 0.608], ["Si", 0.5012, 0.5043, 0.6063], ["Si", 0.6669, 0.8394, 0.6063], ["Si", 0.4978, 0.0043, 0.6081], ["Si", 0.6665, 0.3354, 0.6067], ["Si", 0.8341, 0.673, 0.6079], ["Si", 0.8325, 0.1686, 0.6079], ["C", 0.1657, 0.6667, 0.5941], ["C", 0.3303, 0.0004, 0.5943], ["C", 0.1645, 0.168, 0.5958], ["C", 0.3335, 0.5036, 0.5945], ["C", 0.4945, 0.8333, 0.5958], ["C", 0.4996, 0.3357, 0.5938], ["C", 0.6676, 0.6712, 0.5929], ["C", 0.8314, 0.0037, 0.593], ["C", 0.6661, 0.1686, 0.5935], ["C", 0.8335, 0.504, 0.5942], ["C", 0.0016, 0.8385, 0.5959], ["C", 1.0, 0.3323, 0.5935], ["Si", 0.167, 0.6669, 0.5524], ["Si", 0.3323, 0.9997, 0.5525], ["Si", 0.1657, 0.1665, 0.5531], ["Si", 0.3329, 0.5009, 0.5525], ["Si", 0.4982, 0.8328, 0.5528], ["Si", 0.4997, 0.3334, 0.5519], ["Si", 0.6672, 0.6677, 0.5516], ["Si", 0.8335, 0.0009, 0.5519], ["Si", 0.6665, 0.1666, 0.5519], ["Si", 0.8334, 0.501, 0.552], ["Si", 0.0007, 0.8349, 0.5531], ["Si", 0.0002, 0.3326, 0.5521], ["C", 0.1667, 0.5, 0.5382], ["C", 0.3333, 0.8333, 0.5382], ["C", 0.1667, 1.0, 0.5382], ["C", 0.3333, 0.3333, 0.5382], ["C", 0.5, 0.6667, 0.5382], ["C", 0.5, 0.1667, 0.5382], ["C", 0.6667, 0.5, 0.5382], ["C", 0.8333, 0.8333, 0.5382], ["C", 0.6667, 1.0, 0.5382], ["C", 0.8333, 0.3333, 0.5382], ["C", 0.0, 0.6667, 0.5382], ["C", 0.0, 0.1667, 0.5382], ["Si", 0.1667, 0.5, 0.4962], ["Si", 0.3333, 0.8333, 0.4962], ["Si", 0.1667, 1.0, 0.4962], ["Si", 0.3333, 0.3333, 0.4962], ["Si", 0.5, 0.6667, 0.4962], ["Si", 0.5, 0.1667, 0.4962], ["Si", 0.6667, 0.5, 0.4962], ["Si", 0.8333, 0.8333, 0.4962], ["Si", 0.6667, 1.0, 0.4962], ["Si", 0.8333, 0.3333, 0.4962], ["Si", 0.0, 0.6667, 0.4962], ["Si", 0.0, 0.1667, 0.4962], ["C", 0.1667, 0.6667, 0.4822], ["C", 0.3333, 0.0, 0.4822], ["C", 0.1667, 0.1667, 0.4822], ["C", 0.3333, 0.5, 0.4822], ["C", 0.5, 0.8333, 0.4822], ["C", 0.5, 0.3333, 0.4822], ["C", 0.6667, 0.6667, 0.4822], ["C", 0.8333, 0.0, 0.4822], ["C", 0.6667, 0.1667, 0.4822], ["C", 0.8333, 0.5, 0.4822], ["C", 0.0, 0.8333, 0.4822], ["C", 0.0, 0.3333, 0.4822], ["Si", 0.1667, 0.6667, 0.4404], ["Si", 0.3333, 0.0, 0.4404], ["Si", 0.1667, 0.1667, 0.4404], ["Si", 0.3333, 0.5, 0.4404], ["Si", 0.5, 0.8333, 0.4404], ["Si", 0.5, 0.3333, 0.4404], ["Si", 0.6667, 0.6667, 0.4404], ["Si", 0.8333, 0.0, 0.4404], ["Si", 0.6667, 0.1667, 0.4404], ["Si", 0.8333, 0.5, 0.4404], ["Si", 0.0, 0.8333, 0.4404], ["Si", 0.0, 0.3333, 0.4404], ["C", 1.0, 0.5, 0.4265], ["C", 0.1667, 0.8333, 0.4265], ["C", 0.0, 0.0, 0.4265], ["C", 0.1667, 0.3333, 0.4265], ["C", 0.3333, 0.6667, 0.4265], ["C", 0.3333, 0.1667, 0.4265], ["C", 0.5, 0.5, 0.4265], ["C", 0.6667, 0.8333, 0.4265], ["C", 0.5, 1.0, 0.4265], ["C", 0.6667, 0.3333, 0.4265], ["C", 0.8333, 0.6667, 0.4265], ["C", 0.8333, 0.1667, 0.4265], ["Si", 1.0, 0.5, 0.3845], ["Si", 0.1667, 0.8333, 0.3845], ["Si", 0.0, 0.0, 0.3845], ["Si", 0.1667, 0.3333, 0.3845], ["Si", 0.3333, 0.6667, 0.3845], ["Si", 0.3333, 0.1667, 0.3845], ["Si", 0.5, 0.5, 0.3845], ["Si", 0.6667, 0.8333, 0.3845], ["Si", 0.5, 1.0, 0.3845], ["Si", 0.6667, 0.3333, 0.3845], ["Si", 0.8333, 0.6667, 0.3845], ["Si", 0.8333, 0.1667, 0.3845], ["C", 0.1667, 0.6667, 0.3705], ["C", 0.3333, 0.0, 0.3705], ["C", 0.1667, 0.1667, 0.3705], ["C", 0.3333, 0.5, 0.3705], ["C", 0.5, 0.8333, 0.3705], ["C", 0.5, 0.3333, 0.3705], ["C", 0.6667, 0.6667, 0.3705], ["C", 0.8333, 0.0, 0.3705], ["C", 0.6667, 0.1667, 0.3705], ["C", 0.8333, 0.5, 0.3705], ["C", 0.0, 0.8333, 0.3705], ["C", 0.0, 0.3333, 0.3705], ["H", 0.1667, 0.6667, 0.3468], ["H", 0.3333, 0.0, 0.3468], ["H", 0.1667, 0.1667, 0.3468], ["H", 0.3333, 0.5, 0.3468], ["H", 0.5, 0.8333, 0.3468], ["H", 0.5, 0.3333, 0.3468], ["H", 0.6667, 0.6667, 0.3468], ["H", 0.8333, 0.0, 0.3468], ["H", 0.6667, 0.1667, 0.3468], ["H", 0.8333, 0.5, 0.3468], ["H", 0.0, 0.8333, 0.3468], ["H", 0.0, 0.3333, 0.3468], ["Si", 0.0005, 0.5013, 0.0013], ["Si", 0.1626, 0.8302, 0.9977], ["Si", 0.0039, 0.0084, 0.9988], ["Si", 0.1716, 0.3366, 0.0009], ["Si", 0.3405, 0.6663, 0.9985], ["Si", 0.3313, 0.1705, 0.998], ["Si", 0.5031, 0.5016, 0.0017], ["Si", 0.666, 0.8362, 0.0007], ["Si", 0.502, 0.0038, 0.9994], ["Si", 0.6679, 0.3391, 0.9999], ["Si", 0.8334, 0.6712, 0.0014], ["Si", 0.8342, 0.1679, 0.0007], ["C", 0.1714, 0.6681, 0.0126], ["C", 0.3314, 0.0003, 0.0114], ["C", 0.1674, 0.1697, 0.0148], ["C", 0.3364, 0.5025, 0.0146], ["C", 0.4988, 0.8354, 0.0139], ["C", 0.5001, 0.3332, 0.0141], ["C", 0.6672, 0.6703, 0.015], ["C", 0.8345, 0.0012, 0.0139], ["C", 0.6677, 0.1711, 0.0137], ["C", 0.8348, 0.5033, 0.0146], ["C", 0.0021, 0.8385, 0.013], ["C", 0.002, 0.3349, 0.0137], ["Si", 0.1683, 0.6675, 0.0552], ["Si", 0.3325, 0.9998, 0.0546], ["Si", 0.1668, 0.167, 0.0559], ["Si", 0.3339, 0.5006, 0.0561], ["Si", 0.4991, 0.8334, 0.0557], ["Si", 0.4996, 0.3327, 0.0558], ["Si", 0.6668, 0.6675, 0.0563], ["Si", 0.8338, 0.0, 0.0557], ["Si", 0.6666, 0.1675, 0.0557], ["Si", 0.8333, 0.5003, 0.0562], ["Si", 0.0009, 0.8349, 0.0553], ["Si", 0.0003, 0.3333, 0.0559], ["C", 0.1667, 0.5, 0.0697], ["C", 0.3333, 0.8333, 0.0697], ["C", 0.1667, 1.0, 0.0697], ["C", 0.3333, 0.3333, 0.0697], ["C", 0.5, 0.6667, 0.0697], ["C", 0.5, 0.1667, 0.0697], ["C", 0.6667, 0.5, 0.0697], ["C", 0.8333, 0.8333, 0.0697], ["C", 0.6667, 1.0, 0.0697], ["C", 0.8333, 0.3333, 0.0697], ["C", 0.0, 0.6667, 0.0697], ["C", 0.0, 0.1667, 0.0697], ["Si", 0.1667, 0.5, 0.1117], ["Si", 0.3333, 0.8333, 0.1117], ["Si", 0.1667, 1.0, 0.1117], ["Si", 0.3333, 0.3333, 0.1117], ["Si", 0.5, 0.6667, 0.1117], ["Si", 0.5, 0.1667, 0.1117], ["Si", 0.6667, 0.5, 0.1117], ["Si", 0.8333, 0.8333, 0.1117], ["Si", 0.6667, 1.0, 0.1117], ["Si", 0.8333, 0.3333, 0.1117], ["Si", 0.0, 0.6667, 0.1117], ["Si", 0.0, 0.1667, 0.1117], ["C", 0.1667, 0.6667, 0.1257], ["C", 0.3333, 0.0, 0.1257], ["C", 0.1667, 0.1667, 0.1257], ["C", 0.3333, 0.5, 0.1257], ["C", 0.5, 0.8333, 0.1257], ["C", 0.5, 0.3333, 0.1257], ["C", 0.6667, 0.6667, 0.1257], ["C", 0.8333, 0.0, 0.1257], ["C", 0.6667, 0.1667, 0.1257], ["C", 0.8333, 0.5, 0.1257], ["C", 0.0, 0.8333, 0.1257], ["C", 0.0, 0.3333, 0.1257], ["Si", 0.1667, 0.6667, 0.1676], ["Si", 0.3333, 0.0, 0.1676], ["Si", 0.1667, 0.1667, 0.1676], ["Si", 0.3333, 0.5, 0.1676], ["Si", 0.5, 0.8333, 0.1676], ["Si", 0.5, 0.3333, 0.1676], ["Si", 0.6667, 0.6667, 0.1676], ["Si", 0.8333, 0.0, 0.1676], ["Si", 0.6667, 0.1667, 0.1676], ["Si", 0.8333, 0.5, 0.1676], ["Si", 0.0, 0.8333, 0.1676], ["Si", 0.0, 0.3333, 0.1676], ["C", 1.0, 0.5, 0.1814], ["C", 0.1667, 0.8333, 0.1814], ["C", 0.0, 0.0, 0.1814], ["C", 0.1667, 0.3333, 0.1814], ["C", 0.3333, 0.6667, 0.1814], ["C", 0.3333, 0.1667, 0.1814], ["C", 0.5, 0.5, 0.1814], ["C", 0.6667, 0.8333, 0.1814], ["C", 0.5, 1.0, 0.1814], ["C", 0.6667, 0.3333, 0.1814], ["C", 0.8333, 0.6667, 0.1814], ["C", 0.8333, 0.1667, 0.1814], ["Si", 1.0, 0.5, 0.2234], ["Si", 0.1667, 0.8333, 0.2234], ["Si", 0.0, 0.0, 0.2234], ["Si", 0.1667, 0.3333, 0.2234], ["Si", 0.3333, 0.6667, 0.2234], ["Si", 0.3333, 0.1667, 0.2234], ["Si", 0.5, 0.5, 0.2234], ["Si", 0.6667, 0.8333, 0.2234], ["Si", 0.5, 1.0, 0.2234], ["Si", 0.6667, 0.3333, 0.2234], ["Si", 0.8333, 0.6667, 0.2234], ["Si", 0.8333, 0.1667, 0.2234], ["C", 0.1667, 0.6667, 0.2374], ["C", 0.3333, 0.0, 0.2374], ["C", 0.1667, 0.1667, 0.2374], ["C", 0.3333, 0.5, 0.2374], ["C", 0.5, 0.8333, 0.2374], ["C", 0.5, 0.3333, 0.2374], ["C", 0.6667, 0.6667, 0.2374], ["C", 0.8333, 0.0, 0.2374], ["C", 0.6667, 0.1667, 0.2374], ["C", 0.8333, 0.5, 0.2374], ["C", 0.0, 0.8333, 0.2374], ["C", 0.0, 0.3333, 0.2374], ["H", 0.1667, 0.6667, 0.2612], ["H", 0.3333, 0.0, 0.2612], ["H", 0.1667, 0.1667, 0.2612], ["H", 0.3333, 0.5, 0.2612], ["H", 0.5, 0.8333, 0.2612], ["H", 0.5, 0.3333, 0.2612], ["H", 0.6667, 0.6667, 0.2612], ["H", 0.8333, 0.0, 0.2612], ["H", 0.6667, 0.1667, 0.2612], ["H", 0.8333, 0.5, 0.2612], ["H", 0.0, 0.8333, 0.2612], ["H", 0.0, 0.3333, 0.2612], ["Ta", 0.8751, 0.293, 0.8831], ["O", 0.3839, 0.041, 0.7], ["O", 0.7567, 0.8387, 0.8714], ["O", 0.5351, 0.3948, 0.9086], ["O", 0.9981, 0.5044, 0.9649], ["O", 0.3123, 0.3256, 0.8678], ["Ta", 0.5326, 0.3977, 0.7348], ["Be", 0.3022, 0.7363, 0.7308], ["O", 0.0065, 0.4594, 0.9098], ["Be", 0.6522, 0.1417, 0.7719], ["Be", 0.5368, 0.4887, 0.6741], ["O", 0.8776, 0.1114, 0.8021], ["Ta", 0.19, 0.5652, 0.8825], ["Ta", 0.9582, 0.8503, 0.7397], ["O", 0.1497, 0.8749, 0.825], ["O", 0.6346, 0.6524, 0.6858], ["O", 0.0719, 0.2871, 0.7469], ["Be", 0.2373, 0.0827, 0.7543], ["Be", 0.6944, 0.8373, 0.9038], ["O", 0.826, 0.158, 0.9648], ["Be", 0.2826, 0.487, 0.9466], ["O", 0.6413, 0.2718, 0.7871], ["Be", 0.4808, 0.229, 0.7964], ["Be", 0.3111, 0.2792, 0.8346], ["Be", 0.9203, 0.5646, 0.8473], ["Ta", 0.4704, 0.5014, 0.8856], ["O", 0.8481, 0.5878, 0.9163], ["Ta", 0.8452, 0.3675, 0.6706], ["O", 0.4302, 0.5747, 0.8047], ["O", 0.9076, 0.6992, 0.858], ["O", 0.9603, 0.0089, 0.6457], ["Be", 0.6731, 0.6955, 0.6518], ["O", 0.9181, 0.6865, 0.7603], ["O", 0.3153, 0.1813, 0.9629], ["O", 0.8195, 0.9836, 0.9199], ["Be", 0.879, 0.681, 0.6762], ["O", 0.181, 0.3587, 0.645], ["Be", 0.4931, 0.8834, 0.8077], ["O", 0.4945, 0.0192, 0.6442], ["O", 0.1174, 0.176, 0.9165], ["O", 0.6109, 0.5718, 0.8572], ["O", 0.2359, 0.4649, 0.6995], ["O", 0.6805, 0.8428, 0.6429], ["O", 0.1294, 0.7952, 0.9617], ["O", 0.8162, 0.6827, 0.6443], ["O", 0.9363, 0.4282, 0.7614], ["O", 0.5244, 0.0135, 0.9633], ["Ta", 0.6763, 0.0333, 0.937], ["Be", 0.9756, 0.0552, 0.9306], ["Be", 0.2972, 0.543, 0.7859], ["O", 0.1741, 0.1587, 0.8173], ["Ta", 0.6658, 0.512, 0.9395], ["O", 0.9085, 0.7945, 0.701], ["Be", 0.8321, 0.326, 0.7349], ["O", 0.3633, 0.2435, 0.7471], ["Be", 0.1866, 0.1922, 0.9494], ["O", 0.6722, 0.1962, 0.689], ["O", 0.1903, 0.3452, 0.9644], ["O", 0.8823, 0.5439, 0.8132], ["O", 0.823, 0.6638, 0.9655], ["O", 0.0709, 0.0421, 0.7668], ["O", 0.7316, 0.1577, 0.7424], ["O", 0.4879, 0.5451, 0.7316], ["O", 0.553, 0.8561, 0.9157], ["Be", 0.7116, 0.1031, 0.7103], ["O", 0.8244, 0.1212, 0.8602], ["O", 0.9904, 0.4757, 0.6421], ["Be", 0.2407, 0.4901, 0.6649], ["O", 0.3767, 0.6202, 0.8637], ["O", 0.2541, 0.5745, 0.7533], ["O", 0.3594, 0.6459, 0.9613], ["O", 0.1483, 0.4039, 0.7958], ["Be", 0.2042, 0.0237, 0.8093], ["O", 0.7203, 0.189, 0.9105], ["Ta", 0.4856, 0.1576, 0.6705], ["O", 0.0237, 0.0405, 0.963], ["Ta", 0.801, 0.4847, 0.7773], ["O", 0.3164, 0.8647, 0.7485], ["O", 0.6199, 0.5015, 0.7756], ["O", 0.227, 0.7513, 0.7007], ["Ta", 0.0268, 0.6346, 0.9341], ["O", 0.2917, 0.4772, 0.9119], ["O", 0.5113, 0.3553, 0.6915], ["Be", 0.8184, 0.0087, 0.6568], ["O", 0.1707, 0.8138, 0.6456], ["O", 0.3401, 0.7642, 0.8171], ["O", 0.6712, 0.3292, 0.6433], ["O", 0.5241, 0.5301, 0.6423], ["O", 0.6702, 0.3657, 0.9635], ["O", 0.1986, 0.7091, 0.9096], ["Be", 0.5251, 0.7372, 0.9419], ["O", 0.3335, 0.0704, 0.7866], ["Be", 0.1778, 0.2919, 0.8918], ["Be", 0.3858, 0.9643, 0.7733], ["Ta", 0.645, 0.7919, 0.7136], ["O", 0.9088, 0.8925, 0.8229], ["O", 0.5957, 0.8464, 0.8252], ["O", 0.6035, 0.6597, 0.9174], ["Ta", 0.7903, 0.9602, 0.8366], ["O", 0.1604, 0.9574, 0.7301], ["O", 0.3002, 0.6491, 0.6481], ["O", 0.7703, 0.8451, 0.7464], ["Be", 0.3468, 0.5582, 0.7252], ["O", 0.5353, 0.9985, 0.7854], ["O", 0.8534, 0.5305, 0.6845], ["O", 0.5177, 0.5091, 0.9655], ["O", 0.0832, 0.3503, 0.873], ["O", 0.6498, 0.8395, 0.9648], ["O", 0.4474, 0.331, 0.8153], ["Be", 0.5087, 0.4851, 0.8013], ["O", 0.8263, 0.1622, 0.6446], ["O", 0.8308, 0.4039, 0.8612], ["O", 0.4583, 0.7505, 0.7198], ["O", 0.3541, 0.177, 0.644], ["O", 0.7153, 0.3995, 0.7347], ["O", 0.7343, 0.9779, 0.6951], ["Be", 0.2643, 0.9008, 0.7174], ["Be", 0.9919, 0.8202, 0.8356], ["Be", 0.2038, 0.7616, 0.8293], ["O", 0.1118, 0.6245, 0.8512], ["Be", 0.0914, 0.4385, 0.7632], ["O", 0.9389, 0.3385, 0.7047], ["Be", 0.0892, 0.3537, 0.7143], ["Be", 0.7671, 0.699, 0.8627], ["Ta", 0.0603, 0.1982, 0.7865], ["Be", 0.4293, 0.6817, 0.8298], ["Be", 0.2339, 0.745, 0.6669]]}, "structure_after_r2scan": {"lattice_angstrom": [[9.228, 5.328, 0.0], [-9.228, 5.328, 0.0], [0.0, 0.0, 45.077]], "sites_fractional": [["Si", 0.0001, 0.4956, 0.6061], ["Si", 0.1659, 0.8297, 0.609], ["Si", 0.9975, 0.0017, 0.6097], ["Si", 0.1686, 0.3348, 0.6095], ["Si", 0.3267, 0.6612, 0.6101], ["Si", 0.3336, 0.1666, 0.6077], ["Si", 0.5017, 0.5019, 0.6065], ["Si", 0.6676, 0.8364, 0.606], ["Si", 0.4979, 0.0017, 0.6077], ["Si", 0.668, 0.333, 0.6068], ["Si", 0.835, 0.6701, 0.6078], ["Si", 0.8335, 0.1663, 0.6071], ["C", 0.1656, 0.6639, 0.5939], ["C", 0.331, 0.9987, 0.594], ["C", 0.1667, 0.167, 0.5954], ["C", 0.3344, 0.5012, 0.5945], ["C", 0.4956, 0.8313, 0.5958], ["C", 0.5012, 0.3343, 0.594], ["C", 0.6681, 0.6686, 0.5931], ["C", 0.8328, 0.0012, 0.5928], ["C", 0.6665, 0.1663, 0.5935], ["C", 0.8341, 0.5017, 0.5944], ["C", 0.0016, 0.8355, 0.5952], ["C", 0.0009, 0.3307, 0.5934], ["Si", 0.1668, 0.6661, 0.5522], ["Si", 0.3324, 0.9995, 0.5523], ["Si", 0.1662, 0.1664, 0.5529], ["Si", 0.3331, 0.5005, 0.5524], ["Si", 0.4984, 0.8324, 0.5527], ["Si", 0.5001, 0.3333, 0.552], ["Si", 0.6673, 0.6672, 0.5517], ["Si", 0.8336, 0.0005, 0.5517], ["Si", 0.6666, 0.1663, 0.5519], ["Si", 0.8335, 0.5006, 0.5521], ["Si", 0.0005, 0.8341, 0.5528], ["Si", 0.0004, 0.3323, 0.552], ["C", 0.1667, 0.5, 0.5382], ["C", 0.3333, 0.8333, 0.5382], ["C", 0.1667, 1.0, 0.5382], ["C", 0.3333, 0.3333, 0.5382], ["C", 0.5, 0.6667, 0.5382], ["C", 0.5, 0.1667, 0.5382], ["C", 0.6667, 0.5, 0.5382], ["C", 0.8333, 0.8333, 0.5382], ["C", 0.6667, 1.0, 0.5382], ["C", 0.8333, 0.3333, 0.5382], ["C", 0.0, 0.6667, 0.5382], ["C", 0.0, 0.1667, 0.5382], ["Si", 0.1667, 0.5, 0.4962], ["Si", 0.3333, 0.8333, 0.4962], ["Si", 0.1667, 1.0, 0.4962], ["Si", 0.3333, 0.3333, 0.4962], ["Si", 0.5, 0.6667, 0.4962], ["Si", 0.5, 0.1667, 0.4962], ["Si", 0.6667, 0.5, 0.4962], ["Si", 0.8333, 0.8333, 0.4962], ["Si", 0.6667, 1.0, 0.4962], ["Si", 0.8333, 0.3333, 0.4962], ["Si", 0.0, 0.6667, 0.4962], ["Si", 0.0, 0.1667, 0.4962], ["C", 0.1667, 0.6667, 0.4822], ["C", 0.3333, 0.0, 0.4822], ["C", 0.1667, 0.1667, 0.4822], ["C", 0.3333, 0.5, 0.4822], ["C", 0.5, 0.8333, 0.4822], ["C", 0.5, 0.3333, 0.4822], ["C", 0.6667, 0.6667, 0.4822], ["C", 0.8333, 0.0, 0.4822], ["C", 0.6667, 0.1667, 0.4822], ["C", 0.8333, 0.5, 0.4822], ["C", 0.0, 0.8333, 0.4822], ["C", 0.0, 0.3333, 0.4822], ["Si", 0.1667, 0.6667, 0.4404], ["Si", 0.3333, 0.0, 0.4404], ["Si", 0.1667, 0.1667, 0.4404], ["Si", 0.3333, 0.5, 0.4404], ["Si", 0.5, 0.8333, 0.4404], ["Si", 0.5, 0.3333, 0.4404], ["Si", 0.6667, 0.6667, 0.4404], ["Si", 0.8333, 0.0, 0.4404], ["Si", 0.6667, 0.1667, 0.4404], ["Si", 0.8333, 0.5, 0.4404], ["Si", 0.0, 0.8333, 0.4404], ["Si", 0.0, 0.3333, 0.4404], ["C", 1.0, 0.5, 0.4265], ["C", 0.1667, 0.8333, 0.4265], ["C", 0.0, 0.0, 0.4265], ["C", 0.1667, 0.3333, 0.4265], ["C", 0.3333, 0.6667, 0.4265], ["C", 0.3333, 0.1667, 0.4265], ["C", 0.5, 0.5, 0.4265], ["C", 0.6667, 0.8333, 0.4265], ["C", 0.5, 1.0, 0.4265], ["C", 0.6667, 0.3333, 0.4265], ["C", 0.8333, 0.6667, 0.4265], ["C", 0.8333, 0.1667, 0.4265], ["Si", 1.0, 0.5, 0.3845], ["Si", 0.1667, 0.8333, 0.3845], ["Si", 0.0, 0.0, 0.3845], ["Si", 0.1667, 0.3333, 0.3845], ["Si", 0.3333, 0.6667, 0.3845], ["Si", 0.3333, 0.1667, 0.3845], ["Si", 0.5, 0.5, 0.3845], ["Si", 0.6667, 0.8333, 0.3845], ["Si", 0.5, 1.0, 0.3845], ["Si", 0.6667, 0.3333, 0.3845], ["Si", 0.8333, 0.6667, 0.3845], ["Si", 0.8333, 0.1667, 0.3845], ["C", 0.1667, 0.6667, 0.3705], ["C", 0.3333, 0.0, 0.3705], ["C", 0.1667, 0.1667, 0.3705], ["C", 0.3333, 0.5, 0.3705], ["C", 0.5, 0.8333, 0.3705], ["C", 0.5, 0.3333, 0.3705], ["C", 0.6667, 0.6667, 0.3705], ["C", 0.8333, 0.0, 0.3705], ["C", 0.6667, 0.1667, 0.3705], ["C", 0.8333, 0.5, 0.3705], ["C", 0.0, 0.8333, 0.3705], ["C", 0.0, 0.3333, 0.3705], ["H", 0.1667, 0.6667, 0.3468], ["H", 0.3333, 0.0, 0.3468], ["H", 0.1667, 0.1667, 0.3468], ["H", 0.3333, 0.5, 0.3468], ["H", 0.5, 0.8333, 0.3468], ["H", 0.5, 0.3333, 0.3468], ["H", 0.6667, 0.6667, 0.3468], ["H", 0.8333, 0.0, 0.3468], ["H", 0.6667, 0.1667, 0.3468], ["H", 0.8333, 0.5, 0.3468], ["H", 0.0, 0.8333, 0.3468], ["H", 0.0, 0.3333, 0.3468], ["Si", 0.0003, 0.4981, 0.0014], ["Si", 0.1615, 0.8266, 0.9977], ["Si", 0.0032, 0.0049, 0.9993], ["Si", 0.1705, 0.333, 0.0008], ["Si", 0.34, 0.6634, 0.9989], ["Si", 0.3311, 0.1672, 0.9982], ["Si", 0.502, 0.4982, 0.0018], ["Si", 0.6652, 0.8331, 0.001], ["Si", 0.5013, 0.0007, 0.9994], ["Si", 0.6676, 0.3362, 0.0005], ["Si", 0.8315, 0.6689, 0.0017], ["Si", 0.8335, 0.1645, 0.0006], ["C", 0.1707, 0.6654, 0.0126], ["C", 0.3309, 0.9972, 0.0112], ["C", 0.1673, 0.1671, 0.0148], ["C", 0.3354, 0.4993, 0.0146], ["C", 0.4985, 0.8333, 0.0139], ["C", 0.4996, 0.3305, 0.0142], ["C", 0.6654, 0.6674, 0.0152], ["C", 0.8339, 0.9985, 0.014], ["C", 0.6673, 0.1684, 0.0135], ["C", 0.8352, 0.5016, 0.0145], ["C", 0.0013, 0.8355, 0.013], ["C", 0.0011, 0.3318, 0.0136], ["Si", 0.1682, 0.667, 0.0553], ["Si", 0.3323, 0.9991, 0.0546], ["Si", 0.1668, 0.1667, 0.0559], ["Si", 0.3337, 0.4999, 0.0561], ["Si", 0.4989, 0.8329, 0.0557], ["Si", 0.4994, 0.3322, 0.0558], ["Si", 0.6663, 0.667, 0.0564], ["Si", 0.8337, 0.9995, 0.0558], ["Si", 0.6665, 0.1671, 0.0556], ["Si", 0.8334, 0.5, 0.0561], ["Si", 0.0007, 0.8343, 0.0554], ["Si", 0.0001, 0.3326, 0.0558], ["C", 0.1667, 0.5, 0.0697], ["C", 0.3333, 0.8333, 0.0697], ["C", 0.1667, 1.0, 0.0697], ["C", 0.3333, 0.3333, 0.0697], ["C", 0.5, 0.6667, 0.0697], ["C", 0.5, 0.1667, 0.0697], ["C", 0.6667, 0.5, 0.0697], ["C", 0.8333, 0.8333, 0.0697], ["C", 0.6667, 1.0, 0.0697], ["C", 0.8333, 0.3333, 0.0697], ["C", 0.0, 0.6667, 0.0697], ["C", 0.0, 0.1667, 0.0697], ["Si", 0.1667, 0.5, 0.1117], ["Si", 0.3333, 0.8333, 0.1117], ["Si", 0.1667, 1.0, 0.1117], ["Si", 0.3333, 0.3333, 0.1117], ["Si", 0.5, 0.6667, 0.1117], ["Si", 0.5, 0.1667, 0.1117], ["Si", 0.6667, 0.5, 0.1117], ["Si", 0.8333, 0.8333, 0.1117], ["Si", 0.6667, 1.0, 0.1117], ["Si", 0.8333, 0.3333, 0.1117], ["Si", 0.0, 0.6667, 0.1117], ["Si", 0.0, 0.1667, 0.1117], ["C", 0.1667, 0.6667, 0.1257], ["C", 0.3333, 0.0, 0.1257], ["C", 0.1667, 0.1667, 0.1257], ["C", 0.3333, 0.5, 0.1257], ["C", 0.5, 0.8333, 0.1257], ["C", 0.5, 0.3333, 0.1257], ["C", 0.6667, 0.6667, 0.1257], ["C", 0.8333, 0.0, 0.1257], ["C", 0.6667, 0.1667, 0.1257], ["C", 0.8333, 0.5, 0.1257], ["C", 0.0, 0.8333, 0.1257], ["C", 0.0, 0.3333, 0.1257], ["Si", 0.1667, 0.6667, 0.1676], ["Si", 0.3333, 0.0, 0.1676], ["Si", 0.1667, 0.1667, 0.1676], ["Si", 0.3333, 0.5, 0.1676], ["Si", 0.5, 0.8333, 0.1676], ["Si", 0.5, 0.3333, 0.1676], ["Si", 0.6667, 0.6667, 0.1676], ["Si", 0.8333, 0.0, 0.1676], ["Si", 0.6667, 0.1667, 0.1676], ["Si", 0.8333, 0.5, 0.1676], ["Si", 0.0, 0.8333, 0.1676], ["Si", 0.0, 0.3333, 0.1676], ["C", 1.0, 0.5, 0.1814], ["C", 0.1667, 0.8333, 0.1814], ["C", 0.0, 0.0, 0.1814], ["C", 0.1667, 0.3333, 0.1814], ["C", 0.3333, 0.6667, 0.1814], ["C", 0.3333, 0.1667, 0.1814], ["C", 0.5, 0.5, 0.1814], ["C", 0.6667, 0.8333, 0.1814], ["C", 0.5, 1.0, 0.1814], ["C", 0.6667, 0.3333, 0.1814], ["C", 0.8333, 0.6667, 0.1814], ["C", 0.8333, 0.1667, 0.1814], ["Si", 1.0, 0.5, 0.2234], ["Si", 0.1667, 0.8333, 0.2234], ["Si", 0.0, 0.0, 0.2234], ["Si", 0.1667, 0.3333, 0.2234], ["Si", 0.3333, 0.6667, 0.2234], ["Si", 0.3333, 0.1667, 0.2234], ["Si", 0.5, 0.5, 0.2234], ["Si", 0.6667, 0.8333, 0.2234], ["Si", 0.5, 1.0, 0.2234], ["Si", 0.6667, 0.3333, 0.2234], ["Si", 0.8333, 0.6667, 0.2234], ["Si", 0.8333, 0.1667, 0.2234], ["C", 0.1667, 0.6667, 0.2374], ["C", 0.3333, 0.0, 0.2374], ["C", 0.1667, 0.1667, 0.2374], ["C", 0.3333, 0.5, 0.2374], ["C", 0.5, 0.8333, 0.2374], ["C", 0.5, 0.3333, 0.2374], ["C", 0.6667, 0.6667, 0.2374], ["C", 0.8333, 0.0, 0.2374], ["C", 0.6667, 0.1667, 0.2374], ["C", 0.8333, 0.5, 0.2374], ["C", 0.0, 0.8333, 0.2374], ["C", 0.0, 0.3333, 0.2374], ["H", 0.1667, 0.6667, 0.2612], ["H", 0.3333, 0.0, 0.2612], ["H", 0.1667, 0.1667, 0.2612], ["H", 0.3333, 0.5, 0.2612], ["H", 0.5, 0.8333, 0.2612], ["H", 0.5, 0.3333, 0.2612], ["H", 0.6667, 0.6667, 0.2612], ["H", 0.8333, 0.0, 0.2612], ["H", 0.6667, 0.1667, 0.2612], ["H", 0.8333, 0.5, 0.2612], ["H", 0.0, 0.8333, 0.2612], ["H", 0.0, 0.3333, 0.2612], ["Ta", 0.8782, 0.2765, 0.8834], ["O", 0.3863, 0.0442, 0.6997], ["O", 0.7595, 0.8223, 0.8723], ["O", 0.5421, 0.3872, 0.909], ["O", 0.001, 0.4962, 0.9648], ["O", 0.3139, 0.3079, 0.8686], ["Ta", 0.5351, 0.3849, 0.7355], ["Be", 0.3176, 0.7543, 0.7243], ["O", 0.0096, 0.447, 0.9094], ["Be", 0.6523, 0.1224, 0.773], ["Be", 0.5389, 0.485, 0.6743], ["O", 0.8681, 0.0835, 0.8016], ["Ta", 0.1945, 0.5503, 0.8831], ["Ta", 0.9589, 0.83, 0.7405], ["O", 0.1426, 0.8497, 0.8222], ["O", 0.6368, 0.6486, 0.6861], ["O", 0.0648, 0.2543, 0.7477], ["Be", 0.2423, 0.0693, 0.7547], ["Be", 0.6971, 0.8269, 0.9045], ["O", 0.8247, 0.1507, 0.9646], ["Be", 0.2922, 0.4826, 0.9475], ["O", 0.6412, 0.2509, 0.7883], ["Be", 0.4804, 0.2066, 0.7975], ["Be", 0.311, 0.2566, 0.8355], ["Be", 0.9259, 0.5476, 0.8478], ["Ta", 0.4721, 0.4883, 0.8862], ["O", 0.8554, 0.5829, 0.9176], ["Ta", 0.848, 0.3565, 0.6711], ["O", 0.4268, 0.5475, 0.8062], ["O", 0.9085, 0.6802, 0.8581], ["O", 0.9697, 0.0058, 0.6448], ["Be", 0.6762, 0.6933, 0.6521], ["O", 0.9225, 0.6648, 0.76], ["O", 0.3158, 0.1748, 0.9629], ["O", 0.8207, 0.9745, 0.9201], ["Be", 0.8802, 0.6685, 0.6759], ["O", 0.1806, 0.3548, 0.6449], ["Be", 0.4906, 0.8614, 0.8074], ["O", 0.4932, 0.0149, 0.644], ["O", 0.118, 0.1616, 0.9164], ["O", 0.6119, 0.5567, 0.8573], ["O", 0.2339, 0.4533, 0.7004], ["O", 0.6876, 0.8424, 0.6428], ["O", 0.128, 0.7881, 0.9614], ["O", 0.8171, 0.6769, 0.6445], ["O", 0.9346, 0.4031, 0.7626], ["O", 0.5227, 0.0066, 0.9631], ["Ta", 0.674, 0.0224, 0.9374], ["Be", 0.9753, 0.045, 0.9313], ["Be", 0.2903, 0.5068, 0.7881], ["O", 0.1722, 0.1391, 0.8189], ["Ta", 0.6682, 0.5084, 0.9404], ["O", 0.9102, 0.7755, 0.7019], ["Be", 0.8317, 0.3083, 0.7354], ["O", 0.3639, 0.2322, 0.7474], ["Be", 0.1861, 0.1842, 0.9499], ["O", 0.6729, 0.1861, 0.689], ["O", 0.191, 0.3392, 0.9642], ["O", 0.8868, 0.527, 0.8137], ["O", 0.8147, 0.663, 0.9658], ["O", 0.0786, 0.0101, 0.7721], ["O", 0.727, 0.1419, 0.7429], ["O", 0.4945, 0.5363, 0.7327], ["O", 0.5541, 0.8458, 0.9154], ["Be", 0.6968, 0.0849, 0.7111], ["O", 0.831, 0.105, 0.8601], ["O", 0.9888, 0.47, 0.6423], ["Be", 0.2397, 0.4838, 0.6654], ["O", 0.3787, 0.6041, 0.8634], ["O", 0.2483, 0.5318, 0.7566], ["O", 0.3608, 0.6424, 0.9618], ["O", 0.1384, 0.3705, 0.7985], ["Be", 0.1877, 0.9989, 0.8056], ["O", 0.7199, 0.1754, 0.9099], ["Ta", 0.4886, 0.1568, 0.6697], ["O", 0.0243, 0.0351, 0.9634], ["Ta", 0.8022, 0.4644, 0.7783], ["O", 0.3176, 0.8614, 0.7459], ["O", 0.6222, 0.4833, 0.7769], ["O", 0.2325, 0.7586, 0.6974], ["Ta", 0.0346, 0.6268, 0.9341], ["O", 0.3056, 0.4801, 0.9129], ["O", 0.5168, 0.3527, 0.6917], ["Be", 0.8283, 0.0042, 0.6519], ["O", 0.1678, 0.8112, 0.6444], ["O", 0.3382, 0.7429, 0.8166], ["O", 0.6738, 0.3235, 0.6436], ["O", 0.5256, 0.528, 0.6427], ["O", 0.6708, 0.3615, 0.9639], ["O", 0.2042, 0.6973, 0.9092], ["Be", 0.5237, 0.7305, 0.9424], ["O", 0.3352, 0.0539, 0.7861], ["Be", 0.1731, 0.2627, 0.8896], ["Be", 0.3851, 0.9475, 0.7726], ["Ta", 0.6361, 0.7704, 0.7165], ["O", 0.9025, 0.8682, 0.8232], ["O", 0.5925, 0.8253, 0.8255], ["O", 0.6071, 0.6507, 0.9173], ["Ta", 0.7871, 0.9389, 0.8372], ["O", 0.1579, 0.9554, 0.7287], ["O", 0.2994, 0.6448, 0.6478], ["O", 0.7751, 0.8271, 0.7476], ["Be", 0.3408, 0.5425, 0.7278], ["O", 0.5326, 0.9752, 0.7847], ["O", 0.8525, 0.5179, 0.6849], ["O", 0.5132, 0.5018, 0.9653], ["O", 0.0879, 0.3346, 0.8738], ["O", 0.6491, 0.8344, 0.9649], ["O", 0.4484, 0.3083, 0.8165], ["Be", 0.5111, 0.4634, 0.8032], ["O", 0.8292, 0.1552, 0.6441], ["O", 0.8336, 0.3853, 0.861], ["O", 0.4444, 0.7249, 0.7215], ["O", 0.3556, 0.1747, 0.6438], ["O", 0.7162, 0.3835, 0.7354], ["O", 0.7072, 0.9514, 0.6995], ["Be", 0.262, 0.9045, 0.7152], ["Be", 0.9887, 0.7966, 0.8346], ["Be", 0.2008, 0.7404, 0.8282], ["O", 0.114, 0.6073, 0.8513], ["Be", 0.087, 0.4083, 0.7652], ["O", 0.9398, 0.325, 0.7056], ["Be", 0.0888, 0.3359, 0.7153], ["Be", 0.7687, 0.6815, 0.8634], ["Ta", 0.054, 0.1702, 0.7876], ["Be", 0.4283, 0.6614, 0.8299], ["Be", 0.236, 0.7439, 0.664]]}, "definitions": "The barrier for holes is the channel's valence edge less the insulator's, and that for electrons is the insulator's conduction edge less the channel's. By our own rule, the glass's valence edge passes over one filled level for every 20 anions, which in oxides usually puts it 0.2 to 0.7 eV under the highest, and with nitrogen can put it further. Its conduction edge passes over up to as many empty levels that are spread over fewer than ten atoms.", "run_times": ["r²SCAN and HSE06 on the channel's crystal (8 atoms): 8 s on 16 vCPUs (Intel Xeon).", "melt, quench and vibrations of the glass with PET-MAD, 6 runs (130 atoms): 1,464 to 1,588 s each on 4 vCPUs (Intel Xeon).", "r²SCAN relaxation of the glass in the DFT code, 6 runs (130 atoms): 190 to 604 s each on 16 vCPUs (AMD EPYC, Intel Xeon).", "levels of the glass in the DFT code, once with HSE06 and twice with dielectric-dependent PBE0, 6 runs (130 atoms): 199 to 455 s each on 16 vCPUs (AMD EPYC, Intel Xeon).", "melt and quench of the insulator on the channel with PET-MAD, 10 runs (295 atoms): 1,295 to 3,525 s each on 16 vCPUs (AMD EPYC, Intel Xeon).", "r²SCAN relaxation of the stack in the DFT code, 10 runs (391 atoms): 182 to 538 s each on 16 vCPUs (AMD EPYC, Intel Xeon)."]}